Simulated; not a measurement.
{"formula": "AgGaSe2", "space_group": "I-42d", "property": "point defect", "of": {"defect": "Ag vacancy"}, "method": {"name": "r²SCAN+rVV10 supercell at one k-point, searched from several starting structures in PBEsol, corrected for its size, and set against HSE06's band edges", "program": "VASP 6.6.1, with our DFT code for the band edges and the permittivity, and pydefect 0.10.1 for the correction"}, "notes": ["Charges from +1 to −1 were calculated, in a supercell of 48 atoms whose images lie 10.9 Å apart. There, at one mean-value k-point, away from Γ, VASP relaxed six defect structures with PBEsol, and then, with r²SCAN+rVV10, the best at each charge that the defect held. A relaxation stops, often at its first step in the second functional, once it is predicted to gain under 4 meV more in the first or 8 meV in the second, and that gain is counted. One that runs out of steps may have up to 50 meV left. The size correction (after Kumagai and Oba) uses a static permittivity of 10.4.", "The remaining notes are on the crystal's structure and ground state.", "r²SCAN+rVV10 puts Cu's and Ag's filled d levels too high, so such a compound's gap is typically 0.6 to 1.1 eV too narrow, and can close."], "structure": {"cell": {"a": 5.989, "c": 10.916}, "sites": [["Ag", "4a", 0, 0, 0], ["Ga", "4b", 0, 0, 0.5], ["Se", "8d", 0.2813, 0.25, 0.125]], "relaxed_in": "r²SCAN+rVV10", "starting_structure": "a calculated one from the Open Quantum Materials Database"}, "values": {"host_band_gap_eV": 1.44, "stable_charges": [0, -1], "transition_levels": [{"charges": "0/-1", "above_valence_band_eV": 0.05, "below_conduction_band_eV": 1.39, "kind": "shallow acceptor"}], "formation_energy_with_fermi_level_at_valence_band_top_eV": {"0": 0.64, "-1": 0.69}, "formation_energy_with_fermi_level_in_mid_gap_eV": -0.03, "growth_for_these_energies": {"favours_the_defect": "most", "chemical_potentials_from_elements_at_0_K_eV": {"Ag": -0.32}, "in_equilibrium_with": ["elemental Se", "solid Ga₂Se₃ from the Materials Project"]}, "opposite_growth": {"chemical_potentials_from_elements_at_0_K_eV": {"Ag": 0.0}, "in_equilibrium_with": ["elemental Ag"], "adds_to_formation_energy_eV": 0.32}}, "ground_state": {"method": "r²SCAN+rVV10", "program": "our DFT code", "energy_above_hull_meV_per_atom": 0, "magnetic_order": "none"}, "notes_on_the_results": {"notes": ["Aligned by the mean electrostatic potential, HSE06's valence-band top lies 0.35 eV below r²SCAN+rVV10's, and its conduction-band bottom 0.27 eV above r²SCAN+rVV10's, whose gap is 0.82 eV with the supercell's settings. Unless it is said below, a deep level stays put while those edges move, so its depth changes by that edge's shift.", "The level (0/−1) is shallow: no deeper state of its hole was found by a search that began in PBEsol, and a hydrogen-like model with a calculated band mass of 0.39 free-electron masses binds it by roughly 0.048 eV.", "At a charge of −1, its 4 nearest Se (at first 2.63 Å away) move about 0.2 Å inwards.", "With the Fermi level less than 0.75 eV below the conduction-band bottom its energy is below zero, so it would form until it had pushed the Fermi level back.", "The remaining notes are on the crystal's structure and ground state.", "The crystal's relaxation began in space group Cc with 8 atoms in the primitive cell, and ended within 0.03 Å of the higher symmetry of space group I-42d.", "An estimate puts this formula's other structure higher. It rests on a stored DFT result in our DFT code's r²SCAN+rVV10."], "on_the_method": {"known_error": "This sort of defect wasn't checked systematically, but donors' levels deeper than 0.1 eV were 0.4 eV from measured ones on average, and anion vacancies' 0.6 eV; formation energies were 0.5 eV off for Schottky and Frenkel pairs, nearly all in halides, and a like calculation of neutral oxygen vacancies was 0.8 eV off."}}, "run_times": {"this_property": ["Our DFT code, r²SCAN single point, 2 runs (8 atoms): 10 s (60 k-points) and 26 s (200 k-points) on 4 vCPUs (AMD EPYC).", "Our DFT code, r²SCAN single point with band energies (8 atoms, 120 k-points, bands at 172 k-points): 15 s on 16 vCPUs (AMD EPYC).", "Our DFT code, r²SCAN single point with band energies, 2 runs (8 atoms): 17 s (5×5×5 k-mesh, bands at 4 k-points) and 19 s (120 k-points, bands at 5 k-points) on 4 vCPUs (AMD EPYC).", "Our DFT code, HSE06 single point with band energies (8 atoms, 75 k-points, bands at 3 k-points): 1.8 min on 16 vCPUs (AMD EPYC).", "Our DFT code, r²SCAN DFPT Γ-point phonons, permittivity and Born charges with their ground state (8 atoms, 120 k-points, further k-points of its own for the field's response): 1.8 min on 16 vCPUs (AMD EPYC).", "pydefect, finite-size charge corrections, 5 runs: 2 to 3 s each on 4 vCPUs, summing to 11 s.", "Its runs, timed or not, include those on the perfect crystal, and any on an element, but not those behind its hull of competing phases."]}}